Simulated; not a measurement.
{"formula": "Sr3RhSn2", "space_group": "Pnma", "property": "plasma frequency and Fermi velocity", "method": {"name": "r²SCAN", "program": "The DFT code and BoltzTraP2 26.3.1", "known_error": "In our tests on 28 metals, its plasma frequencies missed the measured ones by 13% in the median and were mostly too high, most of all in the magnets Fe and FeSn, at 1.7 and 2.6 times the measured."}, "notes": ["BoltzTraP2 interpolated the bands from 854 irreducible k-points. The sums over the Fermi surface are at 300 K, without spin–orbit coupling. The plasma frequency is Drude's, unscreened. All electrons are taken to have one mean free path λ, which isn't calculated. Correlations that make electrons heavier are left out."], "caution": "Some of these results are doubtful; see the notes after them.", "values": {"plasma_frequency_eV": 1.65, "rms_fermi_velocity_1e5_m_per_s": 2.67, "resistivity_times_mean_free_path_1e-16_ohm_m2": 56.3, "lowest_plasma_frequency_eV": 0.69, "highest_plasma_frequency_eV": 2.66, "resistivity_times_mean_free_path_along_best_axis_1e-16_ohm_m2": 23.6, "resistivity_times_mean_free_path_along_worst_axis_1e-16_ohm_m2": 207}, "structure": {"cell": {"a": 12.893, "b": 4.752, "c": 12.89}, "sites": [["Sr", "4c", 0.0664, 0.25, 0.1176], ["Sr", "4c", 0.2082, 0.25, 0.7983], ["Sr", "4c", 0.3924, 0.25, 0.0532], ["Rh", "4c", 0.1176, 0.25, 0.3584], ["Sn", "4c", 0.285, 0.25, 0.4855], ["Sn", "4c", 0.4612, 0.25, 0.8041]], "relaxed_in": "r²SCAN", "starting_structure": "a calculated one from the Alexandria database"}, "ground_state": {"method": "r²SCAN", "program": "dft", "energy_above_hull_meV_per_atom": 83, "magnetic_order": "none"}, "notes_on_the_results": {"notes": ["The plasma frequency is 2.66 eV along b, 0.77 along a and 0.69 along c, with a root mean square of 1.65. On their own k-mesh, these sums have 0.48 states per eV and atom at the Fermi level.", "The resistivity times λ is 23.6 × 10⁻¹⁶ Ω m² along b, 163 along a and 207 along c, with a harmonic mean of 56.3.", "Its free electrons move almost only along one direction. Such a metal often opens a gap by a Peierls distortion, which needs a larger cell or less symmetry than the relaxation allows."]}, "run_times": {"this_property": ["r²SCAN single point with band energies, 9 runs (24 atoms, 72 k-points): from 36 s (bands at 24 k-points) to 5.0 min (bands at 854 k-points) on 16 vCPUs (Intel Xeon), summing to 18 min.", "BoltzTraP2, band interpolation and Boltzmann transport, 5 runs (24 atoms): from 3 s (16 bands, 353 irreducible k-points) to 6 s (16 bands, 854 irreducible k-points) on 4 vCPUs (AMD EPYC), summing to 21 s.", "Together these used 4.9 vCPU-hours."]}}